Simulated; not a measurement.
{"material": "HfSSe (Se–Hf–S from the bottom) on SnS₂, parallel", "series": ["One layer on SnS₂, parallel, on a common lattice: the upper layer changes", "HfSSe (Se–Hf–S from the bottom) on one layer, parallel, on a common lattice: the lower layer changes"], "method": "Plane-wave PAW DFT in VASP, with static nuclei and a dipole correction, for a free-standing stack. It's relaxed in r²SCAN+rVV10 at 380 eV and 12×12 k-points, and again in each of rev-vdW-DF2, optB86b-vdW and LDA, on that method's own lattice. The layers are strained to one lattice, at which their tensions cancel, so there is no moiré. HSE06-D3(BJ) gives single points on the r²SCAN+rVV10 structures, at 350 eV and 9×9 k-points. Levels are generalised Kohn–Sham ones, on the mesh and the lines of symmetry, or for HSE06 on its mesh and at the main method's edges and valleys. Spin–orbit coupling is left out unless it's named, and starts with spin were tried in r²SCAN+rVV10. Each layer's type of structure is assumed, and it may never have been made in that form. The whole upper layer is shifted along the cell's long diagonal, and at each shift only its mean place in the plane is held. Each stacking keeps its symmetry, which in the hollows is threefold. Barriers and stresses are read from a Fourier series through those energies and slopes. Real bilayers switch by moving their walls, so the barrier gives no coercive field. The FFT grids are set by hand, so that compared runs share them, and VASP warns wherever one is under its accurate size.", "definitions": "In the eclipsed stacking the facing anions lie over each other, and the hollow ones are a third and two thirds of the cell's long diagonal from it. A stacking's letters are its planes' sites from the bottom, with capitals for the anions and a space between layers. Two layers are parallel if the sites run the same way from the first plane of each to its second. The binding energy is against the layers alone on the same lattice, per area of one interface, and a spacing is between the facing planes of atoms. The potential's step is the electrostatic potential in the vacuum above less that below, and so is positive where the dipole points up. An electron's vacuum level is that much higher below than above. The polarisation is the dipole per area, which is ε₀ times the step. The moved electrons are those that cross the middle of a gap as the layers are put together.", "known_errors": ["Against measurements, r²SCAN+rVV10's mean absolute error, as a share of their mean, is 16% for the steps of BN's and four dichalcogenides' parallel stacks of 2 to 6 layers (chiefly Wang et al., arXiv:2108.07659, and Cao et al., arXiv:2407.20303; 14 values, mostly too low; 18% in changes between like cases, with 13 of 16 the right way; mark met); 2.8% for a BN bilayer's steps up to 1.7 GPa (arXiv:2609.30491; 5 values, mostly too high; 13% in changes between like cases, with 10 of 10 the right way; mark met); 6% for the splittings at K between the layers of WSe₂ (2 values; 36% in changes between like cases, with 1 of 1 the right way; mark met); 7% for bilayers' shear modes (10 values, mostly too low; 29% in changes between like cases, with 4 of 4 the right way; mark met); 6% for their breathing modes (7 values, mostly too low; 48% in changes between like cases, with 5 of 5 the right way; mark met); 51% for a shear wall's width in WS₂ (Weston et al., arXiv:1911.12664, who don't define it; 1 value, too high; mark missed); 0.3% for hexagonal layers' lattice constants, against their bulk crystals' (11 values, mostly too high; 2.2% in changes between like cases, with 53 of 53 the right way; mark met); 1.6% for the distances between layers' middles, against their bulk crystals' (13 values, mostly too high; 3.4% in changes between like cases, with 67 of 67 the right way; mark met). The marks are our own, and were set beforehand.", "Barriers and binding energies weren't checked against measurements. In an early sample of these bilayers, the bridge's energy differs from the RPA's by 6% (40 cases, and 30% at worst) in r²SCAN+rVV10, and by 77% (40 cases, mostly above, and 124% at worst) in HSE06-D3(BJ). Neither the RPA nor HSE06-D3(BJ) has its own spacings, on which that energy depends steeply.", "The LDA has no long-range dispersion. Its binding energies in an early sample of bilayers differ from r²SCAN+rVV10's by 34% (144 cases, mostly below, and 50% at worst).", "In an early sample, Quantum ESPRESSO differs from VASP by 7% (47 cases, mostly below, and at worst −9.9 against +1.9 mV) in the step, and 11% (56 cases, mostly below, and 18% at worst) in the bridge's energy. Each such percentage is the sum of the differences' sizes over the sum of the values'. A later case can differ by more than the sample's worst.", "A Janus layer's own step differs between the codes through Quantum ESPRESSO's potentials, which were made for PBE. In one MoSSe layer its step is 11% under VASP's with PseudoDojo's and 5% over with SG15's, while harder potentials move VASP's by under 2%.", "Band edges and gaps weren't checked against measurements. These methods' gaps, HSE06's included, are usually under a free layer's quasiparticle gap."], "layers_from_the_bottom": [{"layer": "SnS₂", "structure": "octahedral (T)", "r²SCAN+rVV10": {"own_lattice_constant_A": 3.655, "strain_percent": 0.43, "size_of_its_own_step_V": 0.0}}, {"layer": "HfSSe (Se–Hf–S from the bottom)", "structure": "octahedral (T)", "r²SCAN+rVV10": {"own_lattice_constant_A": 3.687, "strain_percent": -0.43, "size_of_its_own_step_V": 0.047}}], "symmetry": "The two hollow stackings aren't related by symmetry, so they can differ in energy, and their dipoles needn't be opposite.", "lattice_constant_A": {"r²SCAN+rVV10": 3.671, "rev-vdW-DF2": 3.675, "optB86b-vdW": 3.669, "LDA": 3.619}, "binding_energy_in_the_lower_hollow_meV_per_A2": {"r²SCAN+rVV10": 16.63, "LDA": 12.7}, "stackings": {"first hollow": {"sites": "AbC AbC", "spacing_A": {"r²SCAN+rVV10": 3.08, "rev-vdW-DF2": 2.955, "optB86b-vdW": 2.971, "LDA": 2.791}, "potential's_step_mV": {"r²SCAN+rVV10": 62.3, "rev-vdW-DF2": 93.1, "optB86b-vdW": 75.5, "LDA": 115.9, "HSE06-D3(BJ)": 53.8}, "upward_force_left_on_the_upper_layer_eV_per_A_per_cell": {"HSE06-D3(BJ)": -0.105}, "electrons_moved_up_1e12_per_cm2": {"r²SCAN+rVV10": [-1.45]}, "shear_mode_of_rigid_layers_per_cm": {"r²SCAN+rVV10": 17.3, "rev-vdW-DF2": 18.9, "optB86b-vdW": 18.5, "LDA": 21.2}, "breathing_mode_of_rigid_layers_per_cm": {"r²SCAN+rVV10": 30.3, "rev-vdW-DF2": 31.7, "optB86b-vdW": 31.2, "LDA": 34.4}, "gap_eV": {"r²SCAN+rVV10": 0.912, "rev-vdW-DF2": 0.522, "optB86b-vdW": 0.522, "LDA": 0.389, "HSE06": 1.327}, "valence_and_conduction_edges_against_the_vacuum_above_eV": {"r²SCAN+rVV10": [-6.092, -5.18], "rev-vdW-DF2": [-5.926, -5.405], "optB86b-vdW": [-5.884, -5.362], "LDA": [-5.819, -5.43], "HSE06": [-6.313, -4.986]}, "their_places": {"r²SCAN+rVV10": ["Γ, with 0% and 100% on the layers from the bottom", "M, with 69% and 31% on the layers from the bottom"], "rev-vdW-DF2 with spin–orbit coupling": ["Γ, with 0% and 100% on the layers from the bottom", "M, with 66% and 34% on the layers from the bottom"], "HSE06": ["Γ, with 0% and 100% on the layers from the bottom", "M, with 55% and 45% on the layers from the bottom"]}}, "second hollow": {"sites": "AbC BcA", "energy_over_the_first_hollow_meV_per_cell": {"r²SCAN+rVV10": 10.99, "optB86b-vdW": 16.45, "LDA": 23.67, "HSE06-D3(BJ)": 20.58}, "spacing_A": {"r²SCAN+rVV10": 3.168, "rev-vdW-DF2": 3.073, "optB86b-vdW": 3.08, "LDA": 2.939}, "potential's_step_mV": {"r²SCAN+rVV10": 104.8, "rev-vdW-DF2": 126.5, "optB86b-vdW": 112.1, "LDA": 165.1, "HSE06-D3(BJ)": 90.6}, "upward_force_left_on_the_upper_layer_eV_per_A_per_cell": {"HSE06-D3(BJ)": -0.098}, "electrons_moved_up_1e12_per_cm2": {"r²SCAN+rVV10": [-2.11]}, "shear_mode_of_rigid_layers_per_cm": {"r²SCAN+rVV10": 14.0, "rev-vdW-DF2": 14.1, "optB86b-vdW": 14.1, "LDA": 14.6}, "breathing_mode_of_rigid_layers_per_cm": {"r²SCAN+rVV10": 30.5, "rev-vdW-DF2": 31.4, "optB86b-vdW": 31.2, "LDA": 32.9}, "gap_eV": {"r²SCAN+rVV10": 0.913, "rev-vdW-DF2": 0.503, "optB86b-vdW": 0.508, "LDA": 0.386, "HSE06": 1.334}, "valence_and_conduction_edges_against_the_vacuum_above_eV": {"r²SCAN+rVV10": [-6.068, -5.155], "rev-vdW-DF2": [-5.897, -5.393], "optB86b-vdW": [-5.854, -5.346], "LDA": [-5.773, -5.387], "HSE06": [-6.292, -4.958]}, "their_places": {"r²SCAN+rVV10": ["Γ, with 0% and 100% on the layers from the bottom", "M, with 74% and 26% on the layers from the bottom"], "rev-vdW-DF2 with spin–orbit coupling": ["Γ, with 0% and 100% on the layers from the bottom", "M, with 78% and 22% on the layers from the bottom"], "HSE06": ["Γ, with 0% and 100% on the layers from the bottom", "M, with 62% and 38% on the layers from the bottom"]}}, "bridge": {"sites": "midway between the hollows", "energy_over_the_first_hollow_meV_per_cell": {"r²SCAN+rVV10": 20.3, "LDA": 29.87, "HSE06-D3(BJ)": 33.32}, "spacing_A": {"r²SCAN+rVV10": 3.231, "LDA": 2.986}, "potential's_step_mV": {"r²SCAN+rVV10": 54.6, "LDA": 87.3, "HSE06-D3(BJ)": 47.1}, "upward_force_left_on_the_upper_layer_eV_per_A_per_cell": {"HSE06-D3(BJ)": -0.097}}, "eclipsed": {"sites": "AbC CaB", "energy_over_the_first_hollow_meV_per_cell": {"r²SCAN+rVV10": 77.03, "optB86b-vdW": 84.84, "LDA": 85.33, "HSE06-D3(BJ)": 124.33}, "spacing_A": {"r²SCAN+rVV10": 3.748, "rev-vdW-DF2": 3.652, "optB86b-vdW": 3.651, "LDA": 3.574}, "potential's_step_mV": {"r²SCAN+rVV10": -31.8, "rev-vdW-DF2": -56.6, "optB86b-vdW": -65.7, "LDA": -62.3, "HSE06-D3(BJ)": -26.2}, "upward_force_left_on_the_upper_layer_eV_per_A_per_cell": {"HSE06-D3(BJ)": -0.083}}}, "sliding_between_the_hollows": {"change_in_the_step_from_the_first_to_the_second_mV": {"r²SCAN+rVV10": 42.5, "rev-vdW-DF2": 33.4, "optB86b-vdW": 36.7, "LDA": 49.2, "HSE06-D3(BJ)": 36.9}, "half_the_change_in_polarisation_pC_per_m": {"r²SCAN+rVV10": 0.188, "rev-vdW-DF2": 0.148, "optB86b-vdW": 0.162, "LDA": 0.218, "HSE06-D3(BJ)": 0.163}, "methods_agree_on_that_change's_sign": "yes", "methods_agree_on_the_lower_hollow": "yes", "barrier_from_the_lower_hollow_meV_per_cell": {"r²SCAN+rVV10": 20.69, "LDA": 31.46}, "barrier_from_the_lower_hollow_meV_per_A2": {"r²SCAN+rVV10": 1.773, "LDA": 2.774}, "barrier_from_the_higher_hollow_meV_per_cell": {"r²SCAN+rVV10": 9.69, "LDA": 7.8}, "largest_shear_stress_out_of_the_lower_hollow_MPa": {"r²SCAN+rVV10": 386.0, "optB86b-vdW": 452.0, "LDA": 578.0}}, "r²SCAN+rVV10_along_the_long_diagonal": {"shift_from_the_eclipsed_stacking_A": [0.0, 1.06, 2.119, 2.649, 3.179, 3.709, 4.239, 5.298], "energy_meV_per_cell": [77.03, 49.72, 0.0, 10.5, 20.3, 17.35, 10.99, 51.18], "spacing_A": [3.748, 3.476, 3.08, 3.157, 3.231, 3.213, 3.168, 3.493], "potential's_step_mV": [-31.8, -3.8, 62.3, 51.9, 54.6, 82.4, 104.8, 6.9]}, "r²SCAN+rVV10_structure_in_the_first_hollow": {"cell_A": [[3.1791, -1.8354, 0.0], [3.1791, 1.8354, 0.0], [0.0, 0.0, 24.0]], "fractional_positions": {"S": "0.0000 0.0000 0.3122; 0.6667 0.6667 0.4341; 0.6667 0.6667 0.6878", "Sn": "0.3333 0.3333 0.3731", "Se": "0.0000 0.0000 0.5624", "Hf": "0.3333 0.3333 0.6297"}}, "run_times": ["r²SCAN+rVV10 relaxation in VASP, 15 runs (3 to 6 atoms): 61 to 583 s each on 8 vCPUs (AMD EPYC, Intel Xeon).", "r²SCAN+rVV10 relaxation in VASP, 6 runs (6 atoms): 311 to 658 s each on 16 vCPUs (AMD EPYC, Intel Xeon).", "r²SCAN+rVV10 single point and bands in VASP, 2 runs (6 atoms): 246 to 265 s each on 16 vCPUs (AMD EPYC, Intel Xeon).", "r²SCAN+rVV10 single points in VASP, 2 runs (6 atoms): 618 to 804 s each on 8 vCPUs (AMD EPYC).", "rev-vdW-DF2 relaxation in VASP, 18 runs (3 to 6 atoms): 19 to 736 s each on 8 vCPUs (AMD EPYC, Intel Xeon).", "rev-vdW-DF2 single point and bands in VASP, 2 runs (6 atoms): 134 to 161 s each on 8 vCPUs (AMD EPYC).", "rev-vdW-DF2 single point and bands with spin–orbit coupling in VASP, 2 runs (6 atoms): 588 to 674 s each on 16 vCPUs (AMD EPYC).", "rev-vdW-DF2 single points in VASP, 2 runs (6 atoms): 190 to 521 s each on 8 vCPUs (AMD EPYC).", "optB86b-vdW relaxation in VASP, 18 runs (3 to 6 atoms): 22 to 584 s each on 8 vCPUs (AMD EPYC, Intel Xeon).", "optB86b-vdW single point and bands in VASP, 2 runs (6 atoms): 119 to 252 s each on 8 vCPUs (AMD EPYC).", "optB86b-vdW single points in VASP, 2 runs (6 atoms): 210 to 223 s each on 8 vCPUs (AMD EPYC).", "LDA relaxation in VASP, 18 runs (3 to 6 atoms): 16 to 1,029 s each on 8 vCPUs (AMD EPYC, Intel Xeon).", "LDA single point and bands in VASP, 2 runs (6 atoms): 141 to 153 s each on 8 vCPUs (AMD EPYC, Intel Xeon).", "LDA single points in VASP, 2 runs (6 atoms): 136 to 165 s each on 8 vCPUs (AMD EPYC, Intel Xeon).", "HSE06-D3(BJ) single point in VASP, 4 runs (6 atoms): 1,163 to 1,877 s each on 32 vCPUs (AMD EPYC, Intel Xeon).", "r²SCAN+rVV10 single points with spin in VASP, 2 runs (6 atoms): 324 to 500 s each on 8 vCPUs (AMD EPYC).", "r²SCAN+rVV10 single points of the layers, together and alone, in VASP, 2 runs (6 atoms): 241 to 246 s each on 8 vCPUs (AMD EPYC)."]}